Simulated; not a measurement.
{"formula": "BaFe(CO3)2", "space_group": "P-1", "property": "effective masses", "method": {"name": "r²SCAN+U without spin–orbit coupling or phonons, as the bare bands' conductivity masses, averaged over each edge's carriers at 300 K", "program": "Our DFT code and BoltzTraP2 26.3.1"}, "notes": ["A carrier's mass is the harmonic mean over directions.", "The distance to the next band is the least at one k-point, among the states within 0.1 eV of the edge.", "The moments are held in their order, which a real crystal may have lost at 300 K. Another order, even of nearly the same energy, can halve or double a heavy mass.", "Values are capped at 50 mₑ. A heavier mass is only rough, and the interpolation's noise can make it far too light.", "These masses can depend strongly on the U, and with the same U two codes differed by a quarter in one of our tests. Real carriers in such a crystal may hop as small polarons, which are left out.", "The remaining notes are on the crystal's structure and ground state.", "The crystal's structure is within 0.1 Å of space group R-3.", "In our tests on oxides, the gap in r²SCAN with a U missed measured ones by 0.5 eV on average, and was about as often too wide as too narrow.", "r²SCAN+U can choose the wrong magnetic order, or give one to a crystal that really has none.", "With a U, an order of the d orbitals can distort a crystal far more than it really does."], "caution": "Some of these results are doubtful; see the notes after them.", "values": {"electron_mass_mₑ": 18, "electron_masses_by_direction_mₑ": {"at 3° from [1−10]": 10, "at 2° from [110]": 20, "at 3° from the normal to the ab plane": 44}, "electron_density_of_states_mass_mₑ": 17, "effective_density_of_conduction_states_at_300_K_per_cm3": 1.8e+21, "distance_to_the_next_conduction_band_of_its_spin_eV": 0.0, "hole_mass_mₑ": 8.2, "hole_masses_by_direction_mₑ": {"at 3° from [1−10]": 3.2, "at 4° from [11−1]": 20, "at 17° from c": "over 50"}, "hole_density_of_states_mass_mₑ": 9.0, "effective_density_of_valence_states_at_300_K_per_cm3": 6.8e+20, "distance_to_the_next_valence_band_of_its_spin_eV": 1.43}, "structure": {"cell": {"a": 5.059, "b": 5.082, "c": 6.343, "alpha": 67.06, "beta": 66.76, "gamma": 60.27}, "sites": [["Ba", "1a", 0, 0, 0], ["Fe", "1h", 0.5, 0.5, 0.5], ["C", "2i", 0.2423, 0.244, 0.2795], ["O", "2i", 0.0418, 0.5645, 0.7279], ["O", "2i", 0.3447, 0.961, 0.2707], ["O", "2i", 0.4347, 0.3444, 0.2753]], "relaxed_in": "r²SCAN+U (U = 2.5 eV on Fe)", "starting_structure": "a calculated one from the Open Quantum Materials Database"}, "ground_state": {"method": "r²SCAN+U", "program": "our DFT code", "energy_above_hull_meV_per_atom": 20, "magnetic_order": "antiferromagnetic"}, "repeats": [{"of": "a calculation of effective masses", "report": ["Carrier masses, on the structure that our DFT code relaxed, by BoltzTraP2 on VASP's bands in r²SCAN+U without spin–orbit coupling, whose gap is 2.84 eV. They are averaged over the carriers in all of a band edge's valleys at 300 K, with one relaxation time.", "Electrons: 6.40 mₑ at 4° from [1−10], 8.99 at 5° from [110] and 16.7 at 6° from the normal to the ab plane, with a harmonic mean of 9.16. Their density-of-states mass, with all bands and valleys, is 8.79 mₑ. At the edge's own wavevector, the next band of its spin lies 0.24 eV higher. Among the states within 0.1 eV of the edge, that vertical distance falls to zero.", "Holes: 3.81 mₑ at 2° from [1−10], 35.0 at 3° from [11−1] and 310 at 18° from c, with a harmonic mean of 10.2. Their density-of-states mass, with all bands and valleys, is 10.5 mₑ. At the edge's own wavevector, the next band of its spin lies 1.85 eV lower. Among the states within 0.1 eV of the edge, that vertical distance falls to about 1.81 eV.", "A mass over 50 mₑ is only rough, and the interpolation's noise can make it far too light.", "The magnetic cell is twice as large as the crystal's primitive cell. That folds the bands, so the next band can be the same one, brought from another wavevector.", "Each run chooses its own uniform k-mesh, which here has 224 points, so part of any difference from another run may be the mesh's.", "A check of the slopes at some points suggests that the interpolation makes the electrons about 8% too heavy.", "These masses can depend strongly on the U, and with the same U two codes differed by a quarter in one of our tests. Real carriers in such a crystal may hop as small polarons, which are left out.", "VASP can't search for the lowest filling of the d orbitals, so it was started from the one that our DFT code found, and kept that."], "run_times": {"this_calculation": ["Our DFT code, r²SCAN+U single point, 3 runs (20 atoms, spin-polarised): from 8 s (48 k-points) to 17 s (160 k-points) on 16 vCPUs (AMD EPYC), summing to 37 s.", "Our DFT code, r²SCAN+U single point, 2 runs (20 atoms, 24 k-points, spin-polarised, light settings): 12 to 13 s each on 4 vCPUs (AMD EPYC).", "Our DFT code, r²SCAN+U search for the lowest filling of the orbitals, 2 runs (20 atoms, 18 k-points, spin-polarised, light settings): 19 s to 4.1 min each on 4 vCPUs (AMD EPYC).", "BoltzTraP2, band interpolation and Boltzmann transport (20 atoms, 10 bands, 372 irreducible k-points): 6 s on 4 vCPUs (Intel Xeon)."]}}], "notes_on_the_results": {"notes": ["Holes: 3.22 mₑ at 3° from [1−10], 20.0 at 4° from [11−1] and 230 at 17° from c, with a harmonic mean of 8.23. Their density-of-states mass, with all bands and valleys, is 9.00 mₑ. At the edge's own wavevector, the next band of its spin lies 1.49 eV lower. Among the states within 0.1 eV of the edge, that vertical distance falls to about 1.43 eV.", "The magnetic cell is twice as large as the crystal's primitive cell. That folds the bands, so the next band can be the same one, brought from another wavevector.", "The remaining notes are on the crystal's structure and ground state.", "The crystal's relaxation began in space group R-3m with 10 atoms in the primitive cell, and didn't keep that symmetry."], "on_the_method": {"known_error": "We have no test on magnets or on bands as narrow as its electrons' and holes', whose masses depend strongly on the functional and the U, and whose real carriers often hop as small polarons."}}, "run_times": {"this_property": ["Our DFT code, r²SCAN+U single point with band energies, 4 runs (20 atoms, 150 k-points, spin-polarised): from 30 s (bands at 114 k-points) to 67 s (bands at 320 k-points) on 16 vCPUs (AMD EPYC), summing to 3.7 min.", "BoltzTraP2, band interpolation and Boltzmann transport (20 atoms, 10 bands, 375 irreducible k-points): 4 s on 4 vCPUs (AMD EPYC).", "Together these used 59 vCPU-minutes."]}}